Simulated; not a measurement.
{"subject": "A step of wet etching: the Ge–Ge bond of Ge(GeH₃)(OH)₂–GeH₃, attacked in water by HF, with 1 further water molecule", "context": "The cluster is a free molecule that stands for one site of germanium, with no lattice to hold it. The etchant is met in dilute HF. Clusters and etchants are crossed systematically, so this needn't be a workable etch, and one step's rate isn't a film's etch rate.", "cluster_smiles": "[OH][Ge:1]([OH])([GeH3])[GeH3:2]", "etchant_smiles": "[FH:3]", "numbered_atoms": "1 is the centre, 2 leaves it, and 3 or an atom like it attacks. Protons on N, O, S and halogens are free to move, so the names are of the starting forms.", "total_charge": 0, "method": {"search": "A learned potential (OrbMol-v2), with a correction for the solvent that we fitted to DFT, searched at random for the complexes, intermediates and saddles, with protons passing directly or by way of the other molecules. It kept only paths on which the named etchant breaks the named bond, though a water may bind the centre too, and which leave the cluster's other bonds whole. So an attack by another of the molecules, on another bond or on a capping group may be faster. Most of that search ran on a quicker network that we taught to copy the potential, which then refined the lowest. All structures are closed shells, so no path by way of radicals, or of the solid's own electrons and holes, was searched.", "structures_and_vibrations": "B3LYP-D4 in PySCF, in a C-PCM continuum of water with SMD's radii (but at least 2 Å for metals), then converged the lowest candidates, followed each saddle downhill to both its ends by relaxations in short steps, and gave the vibrations, by differences of its forces. Its basis is def2-SVP on H to F, and def2-TZVP on heavier atoms without the main groups' f functions, with diffuse functions on N, chalcogens and halogens. Every structure, vibration and energy here is from DFT or beyond. ", "energies": "Final energies are single points by PySCF, in the def2-TZVPD basis with density fitting, in SMD's continuum of water at 25 °C, with SMD18's radii for Br and I and at least 2 Å for each metal. Elements past Kr have def2's scalar-relativistic core potentials, and there is no other relativity, no spin–orbit coupling and no counterpoise correction. The second continuum is C-PCM, with 1.2 times the van der Waals radii (1.32 Å for H, and at least 2.4 Å for metals) and no surface tensions. The values in a vacuum are on the same structures. There most ions with two or more negative charges don't bind their last electrons, which only the basis holds in. CCSD(T) is a composite estimate of its basis limit in a vacuum, with ωB97M-V's solvation energy added: Hartree–Fock in quadruple zeta, MP2's correlation extrapolated from triple and quadruple zeta (both by PySCF), and Psi4's DLPNO-CCSD(T) less its local MP2 in triple zeta, with its normal cut-offs, but for a tight one on pairs and looser ones on triples. The bases are jun-cc-pV(n+d)Z for H, B to F and Al to Cl, cc-pwCVnZ for the d block, and aug-cc-pwCVnZ less its highest diffuse shell for the heavier p block, with core potentials from Cu on. The d block's outer cores and the heavier p block's d shells are correlated, and other cores are frozen. On 14 small reactions of ours, the local approximation was 0.014 eV (0.6% of their mean size) from canonical CCSD(T) on average, and at most 0.04 eV (3%), and bound every complex a little too weakly.", "charges_and_bond_orders": "Charges, Wiberg's bond orders (both in intrinsic atomic orbitals) and frontier levels are ωB97M-V's in SMD. Atoms are numbered by their lines in that point's own structure, and angles are in degrees.", "free_energies": "A free energy adds to each method's energy the zero-point and thermal terms of a rigid rotor and harmonic oscillator, with Grimme's free-rotor entropy for soft modes, at 1 mol/L. Each state is the lowest arrangement that was found for it, with no symmetry number or entropy of conformers, so values are for one bond. Changes of conformer and of hydrogen bonds, the moves of protons away from an intermediate's centre or within the reactants' and products' complexes, and a metal's uptake of water are all taken to be fast.", "barriers_and_rates": "The barrier is the largest rise in free energy along the path, from the separate reactants, their complex, or any intermediate that is reached before that rise's top. B3LYP-D4, with estimated thermal terms, judges which minima off the path are so reached. But where such a minimum seemed deep enough to raise the barrier, and its way in lay within about 30 kJ/mol of that top, ωB97M-V at 25 °C settles it for all methods. Every method's barrier is along the path that is lowest by ωB97M-V, which needn't be its own lowest. Rates are Eyring's, with no tunnelling or recrossing. The continuum is that of pure water at 25 °C at every temperature, which is a rough stand-in for a hot or concentrated bath, and its own entropy is counted in the energy. Bringing molecules together costs a gas's entropy here, so a barrier from the separate reactants probably grows too fast with temperature, by roughly 15 kJ/mol in 100 K, and these rates give no reliable activation energy."}, "known_errors": "These calculations missed their check against measurements, in every method. On 31 measured rates of molecules in water, ωB97M-V's barriers are 13 kJ/mol (17%) off on average, which is over a hundredfold in rate. It orders 49 of 53 clearly different pairs of molecules' rates rightly, but its differences are about as far off as the measured ones are large. Against 19 etch rates of Si, Ge and their compounds, each taken as one site's barrier, it's 27 kJ/mol (30%) off, and orders only 16 of 21 clear pairs rightly, so it doesn't predict selectivities. Its 22 activation energies are 30 kJ/mol (51%) too low on average. No molecule tested an oxidation, fluoride's attack on Si, or any bond of Si or Ge but Si–O, and nothing tested HfO₂, ZrO₂, a low-k film or any III–V compound but AlN. For bonds of Ge, ωB97M-V rightly makes SiGe slower than Si in TMAH, but with a barrier 40 kJ/mol (46%) too high. That of Ge in H₂O₂ is 57 (83%) too high, which wrongly makes it slower than Si there, though it really etches far faster. In our own tests, three new searches in place of the one, with an earlier and less thorough way of following them up, moved 102 barriers by 4 kJ/mol (6%) on average, 13 of them by over 10, and by at most 26. Converging and vibrating the structures again in a triple-zeta basis on every atom moved 21 smaller cases' barriers by 1.2 kJ/mol (1.4%) on average, and by at most 4. The forces leave out the grid's response. Adding it, on a finer grid, moved 34 structures' free energies by 0.3 kJ/mol on average (0.4% of a typical barrier), and by at most 3.", "separate_reactants": {"about": "The zero of every level is the cluster alone at 1 mol/L, and the etchant together with its waters at 1 mol/L, each in the continuum.", "cluster": {"centre": "Ge2", "centre's_charge": 0.92, "centre's_neighbours": [{"atoms": "Ge2–Ge5", "group": "GeH₃, which leaves", "length_ang": 2.448, "bond_order": 0.93, "charge": 0.25}, {"atoms": "Ge2–O1", "group": "OH", "length_ang": 1.833, "bond_order": 0.74, "charge": -0.89, "hydrogen_bonds_accepted": 0, "angle_from_the_leaving_atom": 109}, {"atoms": "Ge2–O3", "group": "OH", "length_ang": 1.833, "bond_order": 0.74, "charge": -0.89, "hydrogen_bonds_accepted": 0, "angle_from_the_leaving_atom": 109}, {"atoms": "Ge2–Ge4", "group": "GeH₃", "length_ang": 2.439, "bond_order": 0.95, "charge": 0.28, "angle_from_the_leaving_atom": 123}], "highest_filled_eV": -9.224, "lowest_empty_eV": 0.907}, "etchant_with_its_waters": {"molecules": "HF + H₂O", "highest_filled_eV": -12.33}}, "mechanism": "direct: no adduct of the new group was found to lie on the path", "lowest_path_found": [{"point": "the reactants' complex", "molecules": "Ge₃H₈O₂ + HF + H₂O", "free_energy_at_25_C_kJ_per_mol": {"ωB97M-V": 15.9, "PBE0-D3(BJ)": 13.0, "r²SCAN-D4": 10.8, "LC-ωPBE-D3(BJ)": 17.5, "ωB97M-V in C-PCM": 18.3}, "energy_without_thermal_terms_by_ωB97M-V_kJ_per_mol": -31.7, "centre": "Ge2", "centre's_charge": 0.9, "centre's_neighbours": [{"atoms": "Ge2–Ge5", "group": "GeH₃, which leaves", "length_ang": 2.446, "bond_order": 0.94, "charge": 0.27}, {"atoms": "Ge2–O1", "group": "OH", "length_ang": 1.813, "bond_order": 0.79, "charge": -0.9, "hydrogen_bonds_accepted": 0, "angle_from_the_leaving_atom": 111}, {"atoms": "Ge2–O3", "group": "OH", "length_ang": 1.878, "bond_order": 0.65, "charge": -0.79, "hydrogen_bonds_accepted": 1, "angle_from_the_leaving_atom": 102}, {"atoms": "Ge2–Ge4", "group": "GeH₃", "length_ang": 2.441, "bond_order": 0.95, "charge": 0.29, "angle_from_the_leaving_atom": 125}]}, {"point": "saddle 1", "what": "Between the two ends of its descents, Ge2–F6 forms, Ge2–Ge5 breaks and H16 moves from F6 to O7.", "unstable_mode_per_cm": "90i", "that_mode_mostly_changes": ["Ge2–Ge5"], "free_energy_at_25_C_kJ_per_mol": {"ωB97M-V": 176.7, "PBE0-D3(BJ)": 177.3, "r²SCAN-D4": 166.6, "LC-ωPBE-D3(BJ)": 197.9, "ωB97M-V in C-PCM": 192.3}, "energy_without_thermal_terms_by_ωB97M-V_kJ_per_mol": 124.3, "centre": "Ge2", "centre's_charge": 1.28, "centre's_neighbours": [{"atoms": "Ge2–Ge5", "group": "GeH₃, which leaves", "length_ang": 3.181, "bond_order": 0.29, "charge": -0.24}, {"atoms": "Ge2–O1", "group": "OH", "length_ang": 1.798, "bond_order": 0.78, "charge": -0.86, "hydrogen_bonds_accepted": 0, "angle_from_the_leaving_atom": 82}, {"atoms": "Ge2–O3", "group": "OH", "length_ang": 1.83, "bond_order": 0.7, "charge": -0.9, "hydrogen_bonds_accepted": 0, "angle_from_the_leaving_atom": 170}, {"atoms": "Ge2–Ge4", "group": "GeH₃", "length_ang": 2.443, "bond_order": 0.9, "charge": 0.3, "angle_from_the_leaving_atom": 82}, {"atoms": "Ge2–F6", "group": "F", "length_ang": 1.865, "bond_order": 0.48, "charge": -0.56, "hydrogen_bonds_accepted": 1, "angle_from_the_leaving_atom": 81}], "other_changing_bonds": [{"atoms": "O7–H16", "length_ang": 1.021, "bond_order": 0.65}]}, {"point": "intermediate 1", "what": "an intermediate with the bond broken and a new group on the centre", "molecules": "Ge₂H₅O₂F + GeH₃⁻ + H₃O⁺", "free_energy_at_25_C_kJ_per_mol": {"ωB97M-V": 144.1, "PBE0-D3(BJ)": 143.5, "r²SCAN-D4": 133.8, "LC-ωPBE-D3(BJ)": 163.4, "ωB97M-V in C-PCM": 160.3}, "energy_without_thermal_terms_by_ωB97M-V_kJ_per_mol": 101.7, "centre": "Ge2", "centre's_charge": 1.4, "centre's_neighbours": [{"atoms": "Ge2–Ge5", "group": "GeH₃, which leaves", "length_ang": 4.112, "bond_order": 0, "charge": -0.34}, {"atoms": "Ge2–O1", "group": "OH", "length_ang": 1.776, "bond_order": 0.81, "charge": -0.88, "hydrogen_bonds_accepted": 0, "angle_from_the_leaving_atom": 53}, {"atoms": "Ge2–O3", "group": "OH", "length_ang": 1.838, "bond_order": 0.66, "charge": -0.79, "hydrogen_bonds_accepted": 1, "angle_from_the_leaving_atom": 88}, {"atoms": "Ge2–Ge4", "group": "GeH₃", "length_ang": 2.443, "bond_order": 0.9, "charge": 0.31, "angle_from_the_leaving_atom": 86}, {"atoms": "Ge2–F6", "group": "F", "length_ang": 1.786, "bond_order": 0.61, "charge": -0.59, "hydrogen_bonds_accepted": 0, "angle_from_the_leaving_atom": 153}]}, {"point": "saddle 2", "what": "Between the two ends of its descents, H17 moves from O7 to Ge5.", "unstable_mode_per_cm": "203i", "that_mode_mostly_changes": ["Ge5–H17"], "free_energy_at_25_C_kJ_per_mol": {"ωB97M-V": 144.2, "PBE0-D3(BJ)": 145.7, "r²SCAN-D4": 135.5, "LC-ωPBE-D3(BJ)": 164.2, "ωB97M-V in C-PCM": 161.0}, "energy_without_thermal_terms_by_ωB97M-V_kJ_per_mol": 105.9, "centre": "Ge2", "centre's_charge": 1.38, "centre's_neighbours": [{"atoms": "Ge2–Ge5", "group": "GeH₃, which leaves", "length_ang": 4.396, "bond_order": 0, "charge": -0.38}, {"atoms": "Ge2–O1", "group": "OH₂", "length_ang": 1.904, "bond_order": 0.55, "charge": -0.69, "hydrogen_bonds_accepted": 0, "angle_from_the_leaving_atom": 86}, {"atoms": "Ge2–O3", "group": "OH", "length_ang": 1.76, "bond_order": 0.88, "charge": -0.86, "hydrogen_bonds_accepted": 0, "angle_from_the_leaving_atom": 42}, {"atoms": "Ge2–Ge4", "group": "GeH₃", "length_ang": 2.447, "bond_order": 0.91, "charge": 0.37, "angle_from_the_leaving_atom": 161}, {"atoms": "Ge2–F6", "group": "F", "length_ang": 1.781, "bond_order": 0.62, "charge": -0.58, "hydrogen_bonds_accepted": 0, "angle_from_the_leaving_atom": 70}], "other_changing_bonds": [{"atoms": "Ge5–H17", "length_ang": 2.552, "bond_order": 0.04}]}, {"point": "the products' complex", "molecules": "Ge₂H₅O₂F + GeH₄ + H₂O", "free_energy_at_25_C_kJ_per_mol": {"ωB97M-V": -13.3, "PBE0-D3(BJ)": 1.3, "r²SCAN-D4": -10.5, "LC-ωPBE-D3(BJ)": -8.7, "ωB97M-V in C-PCM": -7.2}, "energy_without_thermal_terms_by_ωB97M-V_kJ_per_mol": -47.2, "centre": "Ge2", "centre's_charge": 1.4, "centre's_neighbours": [{"atoms": "Ge2–Ge5", "group": "GeH₄, which leaves", "length_ang": 4.179, "bond_order": 0, "charge": 0.39}, {"atoms": "Ge2–O1", "group": "OH", "length_ang": 1.777, "bond_order": 0.81, "charge": -0.89, "hydrogen_bonds_accepted": 0}, {"atoms": "Ge2–O3", "group": "OH", "length_ang": 1.794, "bond_order": 0.77, "charge": -0.88, "hydrogen_bonds_accepted": 0}, {"atoms": "Ge2–Ge4", "group": "GeH₃", "length_ang": 2.445, "bond_order": 0.9, "charge": 0.28}, {"atoms": "Ge2–F6", "group": "F", "length_ang": 1.807, "bond_order": 0.57, "charge": -0.61, "hydrogen_bonds_accepted": 0}]}], "barrier": {"at_25_C_kJ_per_mol": {"ωB97M-V": 176.7, "PBE0-D3(BJ)": 177.3, "r²SCAN-D4": 166.6, "LC-ωPBE-D3(BJ)": 197.9, "ωB97M-V in C-PCM": 192.3}, "range_over_the_methods_kJ_per_mol": 31.3, "that_range_as_percent_of_ωB97M-V's_barrier": 18, "by_ωB97M-V_it_runs": "from the separate reactants to saddle 1", "its_parts_by_ωB97M-V_kJ_per_mol": {"energy_in_a_vacuum": 165.0, "the_continuum": -40.7, "zero_point_energy": 6.6, "thermal_enthalpy": -1.6, "minus_T_times_entropy": 47.3}, "the_same_rise_by_the_structures'_B3LYP-D4_kJ_per_mol": 190.0}, "rates": [{"celsius": 25, "barrier_by_ωB97M-V_kJ_per_mol": 176.7, "log10_of_the_rate_per_second_with_1_mol_per_L_of_etchant": {"ωB97M-V": -18.2, "PBE0-D3(BJ)": -18.3, "r²SCAN-D4": -16.4, "LC-ωPBE-D3(BJ)": -21.9, "ωB97M-V in C-PCM": -20.9}, "log10_of_the_dilute_rate_constant_from_the_separate_reactants_by_ωB97M-V_L_per_mol_s": -18.2}, {"celsius": 80, "barrier_by_ωB97M-V_kJ_per_mol": 185.6, "log10_of_the_rate_per_second_with_1_mol_per_L_of_etchant": {"ωB97M-V": -14.6, "PBE0-D3(BJ)": -14.7, "r²SCAN-D4": -13.1, "LC-ωPBE-D3(BJ)": -17.7, "ωB97M-V in C-PCM": -16.9}}], "another_path": {"mechanism": "direct: no adduct of the new group was found to lie on the path", "points": ["the reactants' complex", {"point": "saddle 3", "what": "Between the two ends of its descents, Ge2–F6 forms, Ge2–Ge5 breaks and H16 moves from F6 to Ge5.", "unstable_mode_per_cm": "984i", "that_mode_mostly_changes": ["F6–H16", "Ge5–H16"], "free_energy_at_25_C_kJ_per_mol": {"ωB97M-V": 194.6, "PBE0-D3(BJ)": 188.3, "r²SCAN-D4": 171.2, "LC-ωPBE-D3(BJ)": 199.6, "ωB97M-V in C-PCM": 202.4}, "energy_without_thermal_terms_by_ωB97M-V_kJ_per_mol": 154.8, "centre": "Ge2", "centre's_charge": 1.14, "centre's_neighbours": [{"atoms": "Ge2–Ge5", "group": "GeH₄, which leaves", "length_ang": 2.818, "bond_order": 0.35, "charge": 0.39}, {"atoms": "Ge2–O1", "group": "OH", "length_ang": 1.797, "bond_order": 0.78, "charge": -0.85, "hydrogen_bonds_accepted": 0, "angle_from_the_leaving_atom": 85}, {"atoms": "Ge2–O3", "group": "OH", "length_ang": 1.778, "bond_order": 0.83, "charge": -0.87, "hydrogen_bonds_accepted": 0, "angle_from_the_leaving_atom": 107}, {"atoms": "Ge2–Ge4", "group": "GeH₃", "length_ang": 2.447, "bond_order": 0.89, "charge": 0.34, "angle_from_the_leaving_atom": 118}, {"atoms": "Ge2–F6", "group": "F", "length_ang": 2.755, "bond_order": 0.08, "charge": -0.7, "hydrogen_bonds_accepted": 2, "angle_from_the_leaving_atom": 67}], "other_changing_bonds": [{"atoms": "Ge5–H16", "length_ang": 1.768, "bond_order": 0.48}, {"atoms": "F6–H16", "length_ang": 1.412, "bond_order": 0.16}]}, "the products' complex"], "barrier_at_25_C_kJ_per_mol": {"ωB97M-V": 194.6, "PBE0-D3(BJ)": 188.3, "r²SCAN-D4": 171.2, "LC-ωPBE-D3(BJ)": 199.6, "ωB97M-V in C-PCM": 202.4}}, "net_reaction": {"about": "That bond's reaction with the neutral reagent, between separate molecules in the continuum with no explicit water, each at 1 mol/L but for water, which is pure. Against eight measured equilibria, ωB97M-V's net reactions are 28 kJ/mol (109%) too favourable for the four in which HF replaces a borate's OH, and 6 (47%) off on average for the rest. Against the NBS tables (Wagman et al., J. Phys. Chem. Ref. Data 11, Suppl. 2, 1982), ωB97M-V in SMD hydrates a lone HF 14 kJ/mol (43%) too weakly, and a water 4 kJ/mol (16%) too strongly, which by itself makes the side with HF too high.", "smiles": "F + [OH][Ge]([OH])([GeH3])[GeH3] >> [GeH4] + [OH][Ge]([OH])([F])[GeH3]", "free_energy_at_25_C_kJ_per_mol": {"ωB97M-V": -57.6, "PBE0-D3(BJ)": -43.6, "r²SCAN-D4": -58.6, "LC-ωPBE-D3(BJ)": -52.6, "CCSD(T)": -48.6, "ωB97M-V in C-PCM": -55.9}, "energy_without_thermal_terms_by_ωB97M-V_kJ_per_mol": -48.8}, "other_saddles_or_held_points": {"about": "These are the structures' own B3LYP-D4 energies, with no thermal terms, above the reactants' complex. None is on the paths above.", "list": [{"between": ["the reactants' complex", "an adduct"], "is_a_saddle": true, "energy_kJ_per_mol": 46.4, "changing_bonds_ang": ["O–H 1.06", "Ge–F 2.57", "F–H 1.42", "O–H 1.43", "O–H 1.04"]}, {"between": ["the products' complex", "an intermediate with the bond broken and nothing in its place"], "is_a_saddle": true, "energy_kJ_per_mol": 142.9, "changing_bonds_ang": ["Ge–F 2.64"]}, {"between": ["intermediate 1", "an intermediate with the bond broken and a new group on the centre"], "is_a_saddle": true, "energy_kJ_per_mol": 147.7, "changing_bonds_ang": ["O–H 1.23", "O–H 1.18"]}, {"between": ["the products' complex", "an intermediate with the bond broken and a new group on the centre"], "is_a_saddle": true, "energy_kJ_per_mol": 152.6, "changing_bonds_ang": ["O–H 1.09", "Ge–H 2.55", "O–H 1.38"]}, {"between": ["the reactants' complex", "an intermediate with the bond broken and nothing in its place"], "is_a_saddle": true, "energy_kJ_per_mol": 188.3, "changing_bonds_ang": ["Ge–Ge 2.79", "Ge–H 1.77", "F–H 1.44"]}]}, "starts_in_the_search": 9152, "series": ["Ge–GeH₃, with OH or GeH₃ on the centre, in which what changes is the number of GeH₃ groups on the centre", "Ge(GeH₃)–GeH₃, with H or OH on the centre, in which what changes is the number of OH groups on the centre", "Ge(GeH₃)–GeH₃, with OH or F on the centre, in which what changes is the number of F groups on the centre", "M(OH)₂ with two M′H₃ groups, one of which leaves, in which what changes is the elements M and M′", "Ge(GeH₃)(OH)₂–GeH₃ with each etchant"], "structures_ang": {"the separate cluster": ["O -1.349 -1.132 1.211", "Ge -0.415 0.057 0.174", "O -1.645 1.314 -0.341", "Ge 1.050 1.229 1.732", "Ge 0.430 -1.097 -1.813", "H -1.805 -1.797 0.670", "H -2.152 1.022 -1.116", "H 0.211 1.858 2.860", "H 2.054 0.228 2.332", "H 1.812 2.332 0.977", "H 1.154 -0.086 -2.721", "H 1.410 -2.206 -1.389", "H -0.755 -1.722 -2.577"], "the reactants' complex": ["O 0.873 -1.500 -0.378", "Ge -0.546 -0.378 -0.264", "O -0.625 0.059 1.561", "Ge -2.523 -1.717 -0.772", "Ge -0.042 1.790 -1.276", "F 1.405 0.925 2.542", "O 3.048 0.020 0.478", "H 0.534 0.558 2.150", "H -0.996 -0.654 2.106", "H -2.594 -2.890 0.221", "H -2.410 -2.246 -2.212", "H -3.772 -0.830 -0.635", "H 0.343 1.571 -2.749", "H 1.128 2.445 -0.520", "H -1.288 2.690 -1.193", "H 2.570 0.421 1.233", "H 1.704 -1.017 -0.151", "H 3.190 0.754 -0.139"], "saddle 1": ["O -2.411 -0.881 -1.129", "Ge -0.863 0.029 -1.219", "O -1.376 0.860 -2.767", "Ge 1.456 -0.691 -1.487", "Ge -0.444 -1.258 1.660", "F -1.055 1.565 -0.178", "O 0.619 2.023 1.638", "H -2.410 -1.418 -0.319", "H -0.632 1.328 -3.177", "H 2.223 -0.078 -0.308", "H 1.430 -2.223 -1.401", "H 2.007 -0.203 -2.840", "H 0.439 -2.536 1.979", "H -1.548 -1.486 2.778", "H 0.454 -0.263 2.571", "H -0.037 1.929 0.862", "H 1.509 2.199 1.271", "H 0.640 1.106 2.065"], "intermediate 1": ["O -1.224 1.329 0.986", "Ge 0.527 1.153 1.224", "O 0.657 -0.573 1.843", "Ge 2.158 1.781 -0.483", "Ge -1.723 -0.280 -1.905", "F 0.731 2.066 2.747", "O -0.752 -2.342 0.834", "H -1.483 0.955 0.093", "H -0.148 -1.572 1.275", "H 3.541 1.627 0.158", "H 1.841 3.230 -0.865", "H 1.930 0.802 -1.638", "H -1.279 -1.801 -1.536", "H -3.010 -0.778 -2.710", "H -0.762 -0.243 -3.180", "H 1.571 -0.893 1.937", "H -1.593 -2.398 1.326", "H -0.982 -2.064 -0.108"], "saddle 2": ["O -1.155 1.151 0.523", "Ge 0.615 1.231 -0.174", "O 0.714 -0.039 -1.388", "Ge 1.267 3.532 -0.694", "Ge 0.442 -3.160 -0.311", "F 1.349 0.546 1.297", "O -2.126 -1.076 0.910", "H -1.810 1.718 0.076", "H 0.583 -0.982 -1.032", "H 1.134 4.286 0.630", "H 2.708 3.429 -1.199", "H 0.278 3.997 -1.764", "H 0.365 -4.415 -1.288", "H 1.646 -3.708 0.577", "H -0.704 -3.685 0.679", "H -1.591 0.169 0.700", "H -1.478 -1.745 0.597", "H -2.237 -1.249 1.861"], "the products' complex": ["O -0.788 0.962 1.540", "Ge 0.195 1.772 0.300", "O -1.081 2.684 -0.572", "Ge 1.889 0.548 -0.966", "Ge -1.722 -1.713 -0.982", "F 1.015 3.082 1.236", "O 0.332 -1.392 2.369", "H 1.285 -1.295 2.520", "H -0.745 3.103 -1.381", "H 1.905 -0.886 -0.429", "H 1.473 0.604 -2.440", "H 3.224 1.264 -0.724", "H -2.785 -1.379 0.078", "H -1.167 -0.413 -1.587", "H -0.575 -2.505 -0.330", "H -0.370 0.122 1.859", "H 0.268 -1.989 1.605", "H -2.354 -2.568 -2.096"], "saddle 3": ["O -0.830 -1.121 -2.227", "Ge -0.270 -0.078 -0.875", "O -1.793 0.789 -0.576", "Ge 1.867 1.097 -1.074", "Ge -0.349 -2.434 0.670", "F 0.427 0.320 1.761", "O -1.312 2.266 1.683", "H -0.097 -1.582 -2.667", "H -1.713 1.416 0.189", "H 2.910 0.183 -0.423", "H 2.133 1.309 -2.570", "H 1.682 2.417 -0.318", "H 0.620 -3.154 -0.274", "H -1.819 -2.692 0.325", "H -0.036 -2.715 2.147", "H 0.026 -0.721 0.895", "H -0.855 3.100 1.500", "H -0.590 1.599 1.833"]}, "run_times": ["search by a learned potential (OrbMol-v2) plus a model of solvation, 2 runs (13 to 18 atoms): 85 to 875 s each on 16 vCPUs (AMD EPYC, Intel Xeon).", "convergence of saddles, with the descents to their ends, by B3LYP-D4 in C-PCM water, in PySCF, 9 runs (18 atoms): 68 to 1,903 s each on 8 vCPUs (AMD EPYC, Intel Xeon).", "relaxation of the lowest candidates by B3LYP-D4 in C-PCM water, in PySCF, 3 runs (18 atoms): 243 to 331 s each on 8 vCPUs (AMD EPYC, Intel Xeon).", "vibrations by B3LYP-D4 in C-PCM water, in PySCF, 7 runs (13 to 18 atoms): 180 to 501 s each on 16 vCPUs (AMD EPYC, Intel Xeon).", "def2-TZVPD single points in PySCF, in four functionals in SMD water, and in ωB97M-V also in C-PCM and a vacuum, 13 runs (2 to 18 atoms): 11 to 511 s each on 4 vCPUs (AMD EPYC).", "relaxation of the lowest candidates by B3LYP-D4 in C-PCM water, in PySCF, 5 runs (2 to 13 atoms): 12 to 264 s each on 4 vCPUs (AMD EPYC).", "search by a learned potential (OrbMol-v2) plus a model of solvation, 4 runs (2 to 10 atoms): 11 to 243 s each on 4 vCPUs (AMD EPYC).", "vibrations by B3LYP-D4 in C-PCM water, in PySCF, 4 runs (2 to 10 atoms): 7 to 180 s each on 4 vCPUs (AMD EPYC)."]}